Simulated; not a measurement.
{"formula": "Ba2GeTe2Se2", "space_group": "P2_1/m", "property": "quasiparticle band gap", "method": {"name": "G₀W₀ from r²SCAN, without phonons or spin–orbit coupling, but for the values that name the coupling", "program": "dft", "known_error": "In our tests on 16 semiconductors with heavy atoms, none an oxide, G₀W₀ from r²SCAN missed the measured band gap by 0.2 eV on average without spin–orbit coupling, and by 0.13 with it."}, "notes": ["For the gap with spin–orbit coupling, each band edge is moved as the coupling moves it in r²SCAN.", "Excitons absorb light below this gap: by some tens of meV in a covalent semiconductor, by up to several tenths of an eV in an oxide, and by 1 to 4 eV where molecular ions or separate groups, such as NO₂⁻ or VO₄³⁻, hold them.", "The DFT code gives the quasiparticle levels, and our own scripts extrapolate them in plane waves and k-points and interpolate them onto a denser mesh of k-points.", "Coordinates of k are in the reciprocal axes of the conventional cell."], "caution": "Some of these results are doubtful; see the notes after them.", "structure": {"cell": {"a": 7.429, "b": 7.211, "c": 9.296, "beta": 108.36}, "sites": [["Ba", "2e", 0.219, 0.25, 0.0546], ["Ba", "2e", 0.2292, 0.25, 0.5568], ["Ge", "2e", 0.7856, 0.25, 0.1989], ["Te", "2e", 0.6062, 0.25, 0.3955], ["Te", "2e", 0.6144, 0.25, 0.9112], ["Se", "4f", 0.0039, 0.0041, 0.7458]], "relaxed_in": "r²SCAN+rVV10", "starting_structure": "a calculated one from the Materials Project"}, "values": {"band_gap_eV": 2.08, "gap_type": "direct, or nearly so", "valence_top_at": "Γ", "conduction_bottom_at": "Γ", "least_direct_gap_eV": 2.08, "numerical_error_eV": 0.06, "quasiparticle_weight_at_valence_top": 0.77, "quasiparticle_weight_at_conduction_bottom": 0.79, "gap_between_the_same_states_in_r²SCAN_eV": 1.14, "gap_between_the_same_states_with_bare_exchange_eV": 6.5, "band_gap_with_spin_orbit_eV": 1.96, "least_direct_gap_with_spin_orbit_eV": 1.96}, "ground_state": {"method": "r²SCAN+rVV10", "program": "dft", "energy_above_hull_meV_per_atom": 0, "band_gap_eV": 1.11, "band_gap_with_spin_orbit_eV": 1.0, "magnetic_order": "none"}, "notes_on_the_results": {"notes": ["G₀W₀ starts from r²SCAN without rVV10, whose gap on this structure is 1.14 eV.", "Other k-points, in another valley or along a flat band, lie so near an edge in energy that whether the gap is direct is too close to tell. Taken at face value, the conduction band is about as high at the zone-boundary point k = (0.5, 0, 0) as at Γ.", "On 16 k-points, with the screening and the empty bands cut off at 100 eV, G₀W₀'s gap is an unconverged 2.00 eV. Extrapolating the mesh, from 8 and 16 points, changes that by +0.04 eV. Extrapolating the basis, by runs with harder PAW files and cutoffs of up to 260 eV on a coarser mesh, and by a remainder that is fitted to higher cutoffs in small cells, changes it by +0.04 eV. The numerical error is about ±0.06 eV, mostly from the basis."]}, "run_times": {"this_property": ["G₀W₀@r²SCAN quasiparticle energies with their ground state, 3 runs (14 atoms): from 38 s (2×2×2 k-mesh, 1,171 bands, 100 eV screening cutoff) to 81 s (16 k-points, 1,171 bands, 100 eV screening cutoff) on 16 vCPUs (Intel Xeon), summing to 2.8 min.", "G₀W₀@r²SCAN quasiparticle energies with their ground state, 2 runs (14 atoms, 2 k-points): 35 s (1,171 bands, 100 eV screening cutoff) and 1.8 min (1,253 bands, 105 eV screening cutoff) on 4 vCPUs (Intel Xeon).", "G₀W₀@r²SCAN quasiparticle energies with their ground state (14 atoms, 2 k-points, 4,597 bands, 260 eV screening cutoff): 1.9 min on 60 vCPUs (Intel Xeon).", "r²SCAN+rVV10 single point with band energies, 2 runs (14 atoms, 24 k-points, bands at 2 k-points): 19 to 23 s each on 4 vCPUs (Intel Xeon).", "r²SCAN single point (14 atoms, 24 k-points): 16 s on 4 vCPUs (AMD EPYC).", "r²SCAN single point (14 atoms, 90 k-points): 15 s on 16 vCPUs (AMD EPYC).", "r²SCAN single point with band energies (14 atoms, 24 k-points, bands at 75 k-points): 16 s on 16 vCPUs (AMD EPYC).", "r²SCAN single point with band energies (14 atoms, 24 k-points, bands at 22 k-points): 26 s on 4 vCPUs (AMD EPYC).", "r²SCAN+SOC single point with band energies (14 atoms, 24 k-points, with a search for the band edges over many further k-points): 16 s on 16 vCPUs (AMD EPYC).", "r²SCAN single point with band energies (14 atoms, 24 k-points, bands at 2 k-points): 17 s on 4 vCPUs (Intel Xeon).", "Together these used 3.2 vCPU-hours."]}}